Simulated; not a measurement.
{"material": "amorphous Si₀.₉B₀.₁O₁.₉₅ on monolayer WSe₂", "family": "amorphous insulators on monolayer channels", "design": {"channel": "WSe2", "host": "Si", "guest": "B", "share": 0.1, "nitrogen": 0}, "what": "one cell of amorphous Si₀.₉B₀.₁O₁.₉₅", "formula": "B4O78Si36", "method": "Quenched from the melt with the learned potential PET-MAD, which also gave the vibrations, and relaxed with its cell in r²SCAN (our DFT code). The gap with vibrations is from one snapshot, so its difference from the gap at rest is noisy. A gap is at Γ. It passes over one filled level for every 20 anions, and up to as many empty ones that are spread over fewer than ten atoms. The optical permittivity is from r²SCAN in VASP.", "check_against_measurements": {"summary": "This method failed its check, against 20 barriers for holes by photoemission on MoS₂ and WS₂ of one or more layers. A change of insulator was 1.31 eV off (root mean square), where 0.5 was allowed and predicting no change gives 1.28. The values were 1.0 eV off, and the worst, one each of TiO₂ and ZnO, 2.5 eV. Three changes of channel on silica were 0.95 eV off, against 0.57. Six conduction edges by internal photoemission were from 0.4 eV too low to 1.4 eV too high. These figures are from before hydrogen was tethered to the anions in the melt. The channel's gap, which the barrier for electrons subtracts, is unchecked, as are the density, the permittivity and the bonds.", "properties": {}}, "caveats": ["By our own rule, a cell is partly crystallised if its cations' strongest Bragg peak is over half a perfect crystal's. Glassy ones have 0.15 to 0.4 of it, and some lie between.", "The hybrid's gaps of these glasses can miss those of real films by about 2 eV either way. Silica's is 9.9 eV against a measured 8.9 (Afanas'ev and Stesmans, 2000)."], "quench_ps": 13.8, "partly_crystallised": false, "density_g_cm3": 2.162, "optical_permittivity_zz": 2.096, "gap_ev": {"r2scan": 6.351, "hse06": 7.469, "dielectric_dependent_pbe0": 10.619, "dielectric_dependent_pbe0_with_vibrations": 10.088}, "cations": {"B": {"anions_around": 3.0, "median_bond_angstrom": 1.369}, "Si": {"anions_around": 4.0, "median_bond_angstrom": 1.619}}, "largest_force_left_ev_angstrom": 0.024, "structure_from_learned_potential": {"lattice_angstrom": [[12.123, 0.0, 0.0], [0.0, 12.123, 0.0], [0.0, 0.0, 12.123]], "sites_fractional": [["O", 0.3921, 0.0813, 0.3245], ["Si", 0.1995, 0.6546, 0.7225], ["O", 0.5363, 0.0568, 0.4757], ["O", 0.7351, 0.455, 0.0764], ["Si", 0.1755, 0.36, 0.59], ["O", 0.0491, 0.354, 0.552], ["Si", 0.5832, 0.1579, 0.1505], ["O", 0.0151, 0.4609, 0.3716], ["O", 0.1994, 0.0593, 0.4119], ["B", 0.7876, 0.7047, 0.9579], ["O", 0.2653, 0.3621, 0.2759], ["O", 0.1545, 0.9664, 0.9238], ["O", 0.4422, 0.4478, 0.5488], ["O", 0.9732, 0.4355, 0.8123], ["O", 0.5014, 0.6974, 0.3341], ["O", 0.9734, 0.9623, 0.0512], ["O", 0.9218, 0.7016, 0.5578], ["O", 0.1437, 0.5359, 0.217], ["Si", 0.8716, 0.113, 0.7867], ["Si", 0.685, 0.0373, 0.9496], ["O", 0.3271, 0.0501, 0.0245], ["O", 0.6518, 0.1284, 0.0408], ["O", 0.6441, 0.4096, 0.5811], ["O", 0.4802, 0.7176, 0.8595], ["O", 0.3564, 0.9937, 0.8193], ["Si", 0.268, 0.4903, 0.2405], ["Si", 0.3792, 0.6734, 0.3838], ["O", 0.0859, 0.1602, 0.9931], ["Si", 0.2149, 0.1162, 0.5328], ["B", 0.8468, 0.1839, 0.4266], ["O", 0.4896, 0.2434, 0.572], ["Si", 0.3493, 0.7378, 0.8862], ["O", 0.2835, 0.2599, 0.0061], ["B", 0.5487, 0.7971, 0.3094], ["Si", 0.5361, 0.3577, 0.5229], ["O", 0.7594, 0.6225, 0.2106], ["O", 0.0779, 0.7794, 0.425], ["Si", 0.01, 0.3418, 0.4264], ["O", 0.9948, 0.9044, 0.5701], ["Si", 0.1045, 0.4426, 0.8176], ["O", 0.6434, 0.8038, 0.2505], ["O", 0.9024, 0.0888, 0.4599], ["O", 0.5717, 0.9921, 0.8916], ["Si", 0.7295, 0.4945, 0.9492], ["O", 0.8842, 0.2445, 0.7725], ["Si", 0.7471, 0.4924, 0.5808], ["O", 0.515, 0.0735, 0.6965], ["Si", 0.8633, 0.8828, 0.0631], ["O", 0.4599, 0.1913, 0.1126], ["Si", 0.509, 0.0235, 0.3483], ["Si", 0.5655, 0.6637, 0.9492], ["O", 0.9678, 0.0537, 0.8559], ["O", 0.3018, 0.5744, 0.6863], ["O", 0.6069, 0.5398, 0.9174], ["O", 0.7655, 0.3945, 0.8707], ["Si", 0.4754, 0.0574, 0.8224], ["Si", 0.2877, 0.9638, 0.9316], ["O", 0.1292, 0.5741, 0.8037], ["O", 0.0852, 0.2618, 0.3492], ["O", 0.4981, 0.657, 0.0659], ["O", 0.3297, 0.5599, 0.3346], ["O", 0.7562, 0.0882, 0.8486], ["Si", 0.6826, 0.3021, 0.3214], ["O", 0.2639, 0.7532, 0.7861], ["O", 0.2578, 0.9402, 0.2283], ["O", 0.5864, 0.063, 0.2465], ["O", 0.786, 0.7371, 0.393], ["O", 0.4502, 0.1711, 0.8918], ["O", 0.8831, 0.0616, 0.665], ["O", 0.7556, 0.41, 0.2883], ["Si", 0.3668, 0.6331, 0.0826], ["Si", 0.9709, 0.0367, 0.5676], ["Si", 0.8616, 0.3749, 0.7798], ["O", 0.7568, 0.9506, 0.0203], ["O", 0.818, 0.523, 0.4676], ["O", 0.1315, 0.3807, 0.9325], ["O", 0.8279, 0.4338, 0.6666], ["O", 0.498, 0.8908, 0.3448], ["O", 0.3365, 0.0742, 0.5757], ["Si", 0.2486, 0.8088, 0.2433], ["Si", 0.4666, 0.1117, 0.5777], ["O", 0.8141, 0.5983, 0.9332], ["Si", 0.3416, 0.5318, 0.5667], ["Si", 0.0182, 0.5348, 0.2625], ["O", 0.8444, 0.8306, 0.188], ["O", 0.172, 0.3748, 0.7224], ["O", 0.2188, 0.1521, 0.2204], ["O", 0.3415, 0.5121, 0.1316], ["O", 0.3331, 0.8441, 0.9649], ["O", 0.0942, 0.0906, 0.589], ["O", 0.6373, 0.2654, 0.2031], ["O", 0.8714, 0.7761, 0.9814], ["O", 0.1192, 0.7782, 0.2353], ["O", 0.9259, 0.4914, 0.1774], ["O", 0.1226, 0.7193, 0.6316], ["Si", 0.8131, 0.6565, 0.4965], ["Si", 0.0458, 0.0356, 0.961], ["B", 0.0589, 0.7406, 0.3222], ["Si", 0.3813, 0.1713, 0.0081], ["O", 0.892, 0.286, 0.4387], ["O", 0.2974, 0.776, 0.363], ["O", 0.721, 0.6273, 0.5961], ["O", 0.3109, 0.6341, 0.9616], ["O", 0.7443, 0.192, 0.377], ["O", 0.234, 0.2482, 0.5472], ["O", 0.6778, 0.7374, 0.9625], ["Si", 0.031, 0.7769, 0.5501], ["Si", 0.1512, 0.2766, 0.0123], ["O", 0.3167, 0.7315, 0.1588], ["O", 0.5766, 0.3373, 0.3967], ["Si", 0.7637, 0.7469, 0.2594], ["Si", 0.792, 0.4938, 0.1904], ["Si", 0.2663, 0.0542, 0.2964], ["Si", 0.1699, 0.2725, 0.2471], ["O", 0.1117, 0.3142, 0.1348], ["O", 0.2331, 0.4629, 0.5264], ["O", 0.3786, 0.6483, 0.5131], ["O", 0.9842, 0.6582, 0.3024]]}, "structure_after_r2scan": {"lattice_angstrom": [[11.849, 0.135, 0.238], [0.135, 12.102, 0.376], [0.238, 0.376, 12.351]], "sites_fractional": [["O", 0.4025, 0.0774, 0.3364], ["Si", 0.1915, 0.6404, 0.7223], ["O", 0.5504, 0.0526, 0.4819], ["O", 0.7351, 0.4657, 0.08], ["Si", 0.1795, 0.3529, 0.5895], ["O", 0.0519, 0.3598, 0.55], ["Si", 0.5891, 0.1515, 0.1532], ["O", 0.0192, 0.4578, 0.3601], ["O", 0.2047, 0.056, 0.4209], ["B", 0.7909, 0.7075, 0.9373], ["O", 0.2671, 0.3697, 0.2798], ["O", 0.1463, 0.9877, 0.9131], ["O", 0.4579, 0.4501, 0.5524], ["O", 0.9699, 0.3962, 0.7892], ["O", 0.5007, 0.6963, 0.3294], ["O", 0.9571, 0.9668, 0.0318], ["O", 0.9028, 0.7118, 0.5641], ["O", 0.1516, 0.5457, 0.2066], ["Si", 0.8624, 0.1199, 0.7845], ["Si", 0.6777, 0.0286, 0.9569], ["O", 0.3247, 0.0456, 0.0195], ["O", 0.6591, 0.1235, 0.0431], ["O", 0.6629, 0.3898, 0.5566], ["O", 0.4688, 0.7174, 0.8477], ["O", 0.3534, 0.0119, 0.8149], ["Si", 0.2749, 0.4997, 0.245], ["Si", 0.3763, 0.6745, 0.3855], ["O", 0.0815, 0.158, 0.0229], ["Si", 0.2215, 0.1106, 0.5365], ["B", 0.8489, 0.1862, 0.4352], ["O", 0.4905, 0.24, 0.5663], ["Si", 0.3347, 0.7348, 0.8839], ["O", 0.2835, 0.2587, 0.0128], ["B", 0.5527, 0.7964, 0.3139], ["Si", 0.5429, 0.353, 0.5139], ["O", 0.753, 0.6203, 0.217], ["O", 0.0692, 0.7678, 0.4257], ["Si", 0.0101, 0.3432, 0.4299], ["O", 0.0011, 0.9011, 0.5696], ["Si", 0.0983, 0.4188, 0.8101], ["O", 0.6449, 0.808, 0.2461], ["O", 0.9038, 0.09, 0.474], ["O", 0.5621, 0.9927, 0.9022], ["Si", 0.7318, 0.4977, 0.9516], ["O", 0.8295, 0.2456, 0.7444], ["Si", 0.7413, 0.4925, 0.5753], ["O", 0.5259, 0.0773, 0.7], ["Si", 0.8581, 0.8749, 0.0521], ["O", 0.4614, 0.1755, 0.1134], ["Si", 0.5219, 0.0177, 0.3603], ["Si", 0.5652, 0.6725, 0.9319], ["O", 0.9703, 0.1134, 0.8599], ["O", 0.3036, 0.5665, 0.689], ["O", 0.6074, 0.5447, 0.9169], ["O", 0.7691, 0.3889, 0.8902], ["Si", 0.4767, 0.0661, 0.824], ["Si", 0.2808, 0.9734, 0.9243], ["O", 0.1159, 0.5518, 0.7957], ["O", 0.0869, 0.2594, 0.3575], ["O", 0.5058, 0.6785, 0.0529], ["O", 0.3182, 0.5666, 0.3432], ["O", 0.7574, 0.0693, 0.8548], ["Si", 0.6834, 0.2978, 0.3147], ["O", 0.2442, 0.7354, 0.7905], ["O", 0.2646, 0.9521, 0.2339], ["O", 0.5985, 0.0563, 0.2529], ["O", 0.7903, 0.7373, 0.3841], ["O", 0.4528, 0.1775, 0.8922], ["O", 0.8922, 0.0494, 0.6808], ["O", 0.7614, 0.4045, 0.2839], ["Si", 0.376, 0.6495, 0.088], ["Si", 0.9755, 0.0325, 0.5763], ["Si", 0.8404, 0.3714, 0.7778], ["O", 0.7361, 0.9303, 0.0288], ["O", 0.8389, 0.525, 0.4795], ["O", 0.1184, 0.3676, 0.9312], ["O", 0.7933, 0.4624, 0.6906], ["O", 0.5111, 0.8846, 0.3674], ["O", 0.3447, 0.067, 0.5798], ["Si", 0.252, 0.8202, 0.2458], ["Si", 0.4758, 0.1074, 0.5803], ["O", 0.8199, 0.5987, 0.9242], ["Si", 0.3483, 0.5284, 0.5717], ["Si", 0.0225, 0.5401, 0.254], ["O", 0.8529, 0.8185, 0.176], ["O", 0.1773, 0.355, 0.7207], ["O", 0.2329, 0.1622, 0.2312], ["O", 0.3672, 0.5279, 0.1486], ["O", 0.3152, 0.8462, 0.9476], ["O", 0.099, 0.0849, 0.5973], ["O", 0.6398, 0.2596, 0.2011], ["O", 0.8726, 0.7764, 0.9679], ["O", 0.12, 0.7922, 0.2393], ["O", 0.9312, 0.5024, 0.171], ["O", 0.1155, 0.7059, 0.6292], ["Si", 0.8094, 0.6587, 0.4923], ["Si", 0.037, 0.0549, 0.9596], ["B", 0.0572, 0.7415, 0.3221], ["Si", 0.3831, 0.1667, 0.0103], ["O", 0.8898, 0.2878, 0.4527], ["O", 0.2963, 0.7819, 0.3643], ["O", 0.6945, 0.6236, 0.5679], ["O", 0.3072, 0.6393, 0.9782], ["O", 0.7519, 0.192, 0.3765], ["O", 0.2374, 0.2431, 0.5419], ["O", 0.6804, 0.7443, 0.924], ["Si", 0.0241, 0.7713, 0.5505], ["Si", 0.1476, 0.2743, 0.0247], ["O", 0.3248, 0.7484, 0.1604], ["O", 0.5715, 0.3352, 0.3863], ["Si", 0.7655, 0.7445, 0.2545], ["Si", 0.7943, 0.4972, 0.1884], ["Si", 0.2753, 0.0577, 0.3059], ["Si", 0.174, 0.2792, 0.2543], ["O", 0.1137, 0.3203, 0.1429], ["O", 0.243, 0.4594, 0.5326], ["O", 0.3792, 0.6472, 0.5131], ["O", 0.9863, 0.66, 0.2969]]}, "run_times": ["r²SCAN and HSE06 on the channel in our DFT code, 2 runs (3 to 12 atoms): 24 to 45 s each on 16 vCPUs (AMD EPYC, Intel Xeon).", "melt, quench and vibrations of the glass with PET-MAD, 6 runs (118 atoms): 2,269 to 2,342 s each on 4 vCPUs (AMD EPYC).", "r²SCAN relaxation of the glass in our DFT code, 6 runs (118 atoms): 123 to 298 s each on 16 vCPUs (AMD EPYC).", "levels of the glass in our DFT code, once with HSE06 and twice with dielectric-dependent PBE0, 6 runs (118 atoms): 240 to 403 s each on 16 vCPUs (AMD EPYC, Intel Xeon).", "melt and quench of the film with PET-MAD, 16 runs (142 atoms): 2,464 to 4,456 s each on 4 vCPUs (AMD EPYC).", "relaxation of the sheet on the film with PET-MAD and D3, 16 runs (178 atoms): 464 to 859 s each on 4 vCPUs (AMD EPYC).", "r²SCAN+rVV10 relaxation of the stack in our DFT code, 16 runs (178 atoms): 74 to 267 s each on 16 vCPUs (AMD EPYC, Intel Xeon)."]}